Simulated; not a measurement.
{"material": "amorphous SiO₂/largely crystalline HfO₂ with an oxide layer of 50% Al and 50% Dy, at 3.6×10¹⁴ cations/cm²", "family": "thinner and thicker dipole layers between amorphous silica and largely crystalline hafnia", "design": {"dopant": "Al", "codopant": "Dy", "share": 50, "cations": 4}, "added_cations_1e14_per_cm2": {"Al": 1.81, "Dy": 1.81}, "method": "Learned potentials made this structure. NEP89 quenched the two films, and PET-MAD relaxed them, and then, with every mass set to 25 u, melted the middle of the stack at 5000 K, held it at 3200 K for 4.5 ps, cooled it to 1400 K in 9 ps and then to 100 K, and relaxed it. r²SCAN in our DFT code at 500 eV (PAW, Γ point, dipole correction) then relaxed it for up to 12 steps, towards 0.12 eV/Å. Atoms tagged 0 stayed where the potentials put them, and those tagged 2 moved as one body. The undoped stacks' and crystalline oxides' values were calculated beforehand in our DFT code, with the same PAW files. A threshold shift is the vacuum step of a blank, which is the same stack with a layer of HfO₂, less this stack's. The learned potential is poor for open 4f shells, so it melted Y in place of Dy, and only the DFT relaxation tells the two apart. There Dy is trivalent, with its 4f electrons held in the core, so their levels are left out of the gap. The blank's layer has as many cations as this one. What HSE06 adds to the blank is taken from a blank with eight. No cell was tested for whether bonds still join the silica to the hafnia.", "check_against_measurements": "At this dose the method failed its check. With La, Al and Y, mean shifts from the blank were 0.165 V off, where predicting no shift gives 0.166, though the three came out in the measured order. From the stack with no layer, which wasn't the check's zero, they were 0.05 V off. The measured values were interpolated or scaled from other doses, and the other elements and quantities are unchecked at this one. Measured with Al alone, in other stacks: +40 mV for each 10¹⁴/cm² (Suarez-Segovia et al., IEEE Electron Device Letters), and +0.12 V for 0.56 nm of its oxide (Zheng et al., IEEE Transactions on Electron Devices, 2022). Measured with Dy alone, in other stacks: about −0.25 V from a 1 nm cap, of which an unknown share reached the interface (Van Elshocht et al., Journal of Vacuum Science and Technology B 27, 209, 2009).", "limits": "There is no silicon channel, gate metal or fixed charge, and the layer was put at the interface by hand. The potentials have no explicit long-range electrostatics. PET-MAD's energies favour large dipoles more than r²SCAN's do, so it probably exaggerates differences between layers. The slab's free faces can set its gap. The melt's height is fixed by an assumed volume for each oxide, which the added thickness mostly repeats.", "note": "This is one small glass. Its step scatters from glass to glass by 0.6 to 1.2 V, depending on the layer, so only the mean of many is a prediction. A state's shares are as our DFT code divides it among the atoms, and another division would give other shares.", "caution": "Some of these results are doubtful; see the notes after them.", "zero_of_the_shifts": "The blank only adds HfO₂ to HfO₂, which should shift nothing, yet its vacuum step lies 0.21 ± 0.05 V from that of the stack with no layer, for an unknown cause. So the zero of these shifts is unsure by about that much, and those from the blank were mostly more negative than the measured ones. This layer's mean shift is negative from the blank and positive from the stack with no layer, so the calculation doesn't show which way it moves a threshold.", "threshold_shift_of_all_cells_V": {"mean": -0.112, "standard_error": 0.088, "cells": 124, "mean_from_the_stack_with_no_layer": 0.103}, "r2SCAN": {"vacuum_step_hafnia_less_silica_eV": -0.544, "slab_gap_eV": 4.111, "highest_filled_state_shares": {"O": 0.96, "Si": 0.0, "Hf": 0.04, "Al": 0.0, "Dy": 0.0}, "lowest_empty_state_shares": {"O": 0.56, "Si": 0.04, "Hf": 0.32, "Al": 0.01, "Dy": 0.07}, "threshold_shift_V": -1.448, "largest_force_left_eV_per_angstrom": 0.069, "dopants": {"Al": {"effective_coordination_number": 4.4, "oxygen_bond_angstrom": 1.799, "share_of_its_oxygens_on_Si": 0.38, "share_of_its_oxygens_on_Hf": 0.62}, "Dy": {"effective_coordination_number": 5.94, "oxygen_bond_angstrom": 2.298, "share_of_its_oxygens_on_Si": 0.46, "share_of_its_oxygens_on_Hf": 0.69}}, "Si_O_Si_bridges": 42, "oxygens_on_one_Si": 12, "O_O_bonds": 0}, "structure_from_the_learned_potentials": {"cell_angstrom": [10.5, 10.5, 27.0], "elements": "O O O Si O Si O Si O O O Si Si O Si O Si O O Si O O O Si Si O O O Si Si O Si O Si O Si O Si O Si O O Si O Si O O O O Si O O O O O O O O O O Si O Si O Si O O O O O Si O Hf Hf O Hf O O O O O O Hf O Hf Hf O Hf O Hf O O O O O Hf Hf Hf O O Hf O Hf O O O O Hf Hf O O O Hf O O O Hf O O Hf O O O Hf O O O O O O Hf O Hf O O O Hf O O Hf O O Hf O O Al O O Dy O Dy O O Al", "tags": "1110100110100011111010010000001110010101011001001011010100111100100011102221121221221211112211121112121211212121221211222122212121112122121212211111111111", "positions_angstrom": [[2.878, 5.619, 9.729], [2.719, 10.44, 12.107], [4.28, 0.309, 9.568], [3.048, 6.274, 8.25], [6.34, 6.532, 9.907], [3.704, 4.766, 5.784], [3.866, 1.414, 7.295], [3.264, 10.001, 10.617], [10.242, 10.43, 12.265], [5.513, 8.206, 5.17], [7.307, 4.985, 11.975], [8.765, 9.824, 6.102], [5.03, 0.634, 8.112], [2.208, 0.648, 5.346], [10.086, 7.126, 13.121], [3.909, 8.546, 10.972], [5.715, 7.522, 8.783], [7.986, 9.486, 11.493], [8.865, 1.797, 9.492], [8.962, 6.721, 6.294], [4.301, 6.142, 11.879], [8.94, 5.704, 7.573], [10.147, 10.12, 5.258], [3.874, 4.958, 10.83], [7.987, 1.631, 8.089], [7.657, 6.452, 5.323], [0.04, 3.918, 8.73], [5.44, 9.821, 7.22], [5.764, 9.775, 5.613], [8.961, 4.293, 8.37], [1.973, 9.634, 9.756], [6.399, 9.376, 11.108], [0.849, 1.355, 8.823], [3.611, 1.467, 5.694], [2.461, 5.691, 5.181], [4.38, 7.686, 12.253], [8.666, 0.412, 7.292], [5.608, 1.337, 13.046], [1.766, 6.825, 7.428], [0.793, 10.242, 8.873], [6.324, 6.992, 7.367], [7.914, 4.433, 9.575], [3.189, 3.381, 13.187], [6.371, 1.542, 8.162], [6.106, 6.777, 5.762], [5.737, 0.226, 11.779], [8.414, 3.063, 7.44], [5.112, 5.533, 5.358], [10.074, 7.87, 11.653], [1.471, 6.856, 5.819], [6.208, 8.945, 9.556], [9.962, 9.652, 9.643], [4.819, 0.511, 5.018], [3.088, 3.809, 11.621], [8.879, 8.308, 6.698], [3.683, 4.622, 14.063], [3.632, 4.993, 7.405], [3.628, 3.132, 5.372], [1.672, 6.035, 15.812], [0.343, 2.575, 11.078], [9.627, 9.375, 11.207], [5.956, 8.25, 12.272], [1.202, 9.896, 5.764], [1.726, 8.403, 5.285], [6.735, 5.051, 10.486], [1.096, 9.805, 7.369], [4.09, 7.516, 8.448], [7.354, 10.024, 5.286], [4.161, 2.054, 13.244], [5.276, 4.304, 10.305], [10.416, 2.449, 9.552], [10.402, 6.494, 5.552], [4.256, 9.465, 21.548], [9.513, 9.46, 21.56], [5.403, 0.712, 21.982], [3.055, 9.308, 17.789], [9.963, 9.46, 16.278], [0.477, 2.46, 20.164], [0.591, 8.078, 14.051], [5.729, 5.964, 20.163], [5.399, 4.215, 21.977], [7.315, 9.453, 16.197], [4.252, 5.961, 21.548], [8.259, 2.46, 19.977], [5.892, 7.954, 16.781], [1.594, 0.712, 20.446], [7.634, 2.342, 16.307], [0.507, 7.684, 16.492], [5.929, 0.424, 14.389], [8.628, 5.904, 17.964], [0.48, 9.462, 20.165], [8.254, 5.964, 19.977], [9.736, 0.698, 18.087], [10.466, 2.46, 16.322], [7.041, 7.939, 18.404], [1.589, 7.711, 20.442], [6.235, 4.047, 16.458], [6.123, 0.878, 16.53], [9.486, 6.212, 15.906], [2.963, 0.717, 21.921], [1.94, 9.516, 13.802], [0.156, 7.706, 21.976], [3.553, 6.21, 15.266], [5.399, 7.712, 21.979], [4.926, 9.87, 17.235], [7.189, 4.123, 18.266], [8.217, 0.712, 21.939], [8.559, 9.508, 17.9], [4.254, 2.461, 21.55], [1.964, 0.496, 18.041], [3.002, 5.958, 19.959], [10.483, 5.613, 13.268], [1.59, 4.21, 20.443], [3.008, 9.473, 19.96], [7.095, 6.132, 16.678], [5.734, 9.465, 20.169], [8.866, 2.543, 17.871], [9.604, 7.676, 18.029], [2.96, 4.213, 21.916], [9.511, 2.458, 21.56], [0.474, 5.959, 20.16], [6.247, 7.458, 14.829], [8.214, 7.712, 21.934], [6.844, 4.212, 20.459], [0.156, 4.209, 21.978], [5.032, 2.459, 16.507], [3.007, 2.46, 19.959], [9.333, 3.056, 13.565], [2.96, 7.714, 21.911], [7.331, 4.63, 14.682], [0.649, 0.614, 16.538], [8.576, 7.378, 13.744], [9.508, 5.958, 21.559], [1.032, 0.655, 14.434], [8.213, 4.211, 21.933], [8.263, 9.47, 19.978], [0.219, 1.876, 12.889], [0.16, 0.709, 21.98], [1.65, 7.894, 18.177], [6.849, 0.713, 20.463], [7.155, 0.654, 18.299], [5.733, 2.462, 20.17], [6.844, 7.713, 20.46], [9.801, 4.341, 17.932], [3.942, 7.647, 16.741], [7.786, 6.321, 15.0], [1.668, 3.072, 13.696], [6.761, 2.388, 12.837], [0.189, 4.408, 15.109], [4.665, 5.211, 16.462], [7.288, 9.146, 13.971], [3.547, 7.957, 13.638], [2.06, 9.328, 15.899], [7.727, 3.772, 13.17]]}, "structure_after_r2SCAN": {"cell_angstrom": [10.5, 10.5, 27.0], "elements": "O O O Si O Si O Si O O O Si Si O Si O Si O O Si O O O Si Si O O O Si Si O Si O Si O Si O Si O Si O O Si O Si O O O O Si O O O O O O O O O O Si O Si O Si O O O O O Si O Hf Hf O Hf O O O O O O Hf O Hf Hf O Hf O Hf O O O O O Hf Hf Hf O O Hf O Hf O O O O Hf Hf O O O Hf O O O Hf O O Hf O O O Hf O O O O O O Hf O Hf O O O Hf O O Hf O O Hf O O Al O O Dy O Dy O O Al", "tags": "1110100110100011111010010000001110010101011001001011010100111100100011102221121221221211112211121112121211212121221211222122212121112122121212211111111111", "positions_angstrom": [[2.883, 5.613, 9.723], [2.847, 10.493, 12.069], [4.326, 0.323, 9.563], [3.048, 6.274, 8.25], [6.372, 6.558, 9.892], [3.704, 4.766, 5.784], [3.866, 1.414, 7.295], [3.321, 10.009, 10.59], [10.274, 10.474, 12.223], [5.513, 8.206, 5.17], [7.365, 5.035, 11.945], [8.765, 9.824, 6.102], [5.03, 0.634, 8.112], [2.208, 0.648, 5.346], [10.312, 7.134, 13.024], [3.95, 8.545, 10.928], [5.72, 7.528, 8.771], [8.101, 9.4, 11.403], [8.884, 1.798, 9.485], [8.962, 6.721, 6.294], [4.378, 6.146, 11.815], [8.94, 5.704, 7.573], [10.147, 10.12, 5.258], [3.919, 4.957, 10.79], [7.987, 1.631, 8.089], [7.657, 6.452, 5.323], [0.04, 3.918, 8.73], [5.44, 9.821, 7.22], [5.764, 9.775, 5.613], [8.961, 4.293, 8.37], [2.014, 9.673, 9.747], [6.513, 9.375, 11.028], [0.876, 1.384, 8.77], [3.611, 1.467, 5.694], [2.461, 5.691, 5.181], [4.491, 7.686, 12.178], [8.666, 0.412, 7.292], [5.796, 1.357, 12.944], [1.766, 6.825, 7.428], [0.839, 10.278, 8.858], [6.324, 6.992, 7.367], [7.928, 4.43, 9.571], [3.362, 3.37, 13.151], [6.371, 1.542, 8.162], [6.106, 6.777, 5.762], [5.909, 0.247, 11.681], [8.414, 3.063, 7.44], [5.112, 5.533, 5.358], [10.306, 7.907, 11.567], [1.471, 6.856, 5.819], [6.248, 8.958, 9.489], [10.008, 9.682, 9.593], [4.819, 0.511, 5.018], [3.176, 3.795, 11.592], [8.879, 8.308, 6.698], [3.927, 4.602, 13.996], [3.632, 4.993, 7.405], [3.628, 3.132, 5.372], [1.94, 6.04, 15.727], [0.423, 2.559, 11.04], [9.746, 9.384, 11.159], [6.051, 8.26, 12.181], [1.202, 9.896, 5.764], [1.726, 8.403, 5.285], [6.762, 5.075, 10.469], [1.096, 9.805, 7.369], [4.09, 7.516, 8.448], [7.354, 10.024, 5.286], [4.343, 2.047, 13.166], [5.319, 4.319, 10.245], [10.438, 2.45, 9.534], [10.402, 6.494, 5.552], [4.689, 9.504, 21.386], [9.946, 9.499, 21.398], [5.836, 0.751, 21.82], [3.405, 9.35, 17.661], [10.301, 9.488, 16.174], [0.91, 2.499, 20.002], [0.809, 8.084, 13.966], [6.161, 6.003, 20.001], [5.832, 4.254, 21.815], [7.646, 9.483, 16.015], [4.685, 6.0, 21.386], [8.692, 2.499, 19.815], [6.215, 8.016, 16.646], [2.027, 0.751, 20.284], [7.926, 2.376, 16.144], [0.824, 7.71, 16.392], [6.16, 0.439, 14.268], [8.918, 5.966, 17.78], [0.912, 9.501, 20.003], [8.687, 6.002, 19.815], [10.082, 0.741, 17.958], [10.745, 2.455, 16.164], [7.425, 7.967, 18.234], [2.022, 7.75, 20.28], [6.498, 4.063, 16.361], [6.451, 0.909, 16.38], [9.719, 6.315, 15.75], [3.396, 0.756, 21.759], [2.156, 9.512, 13.755], [0.589, 7.745, 21.813], [3.825, 6.193, 15.21], [5.831, 7.751, 21.817], [5.278, 9.903, 17.119], [7.552, 4.155, 18.115], [8.65, 0.751, 21.777], [8.91, 9.546, 17.744], [4.686, 2.5, 21.388], [2.33, 0.54, 17.913], [3.435, 5.997, 19.797], [10.713, 5.622, 13.163], [2.023, 4.249, 20.281], [3.441, 9.512, 19.798], [7.335, 6.167, 16.547], [6.167, 9.504, 20.007], [9.193, 2.575, 17.686], [9.964, 7.7, 17.917], [3.392, 4.252, 21.754], [9.944, 2.496, 21.398], [0.907, 5.998, 19.998], [6.478, 7.478, 14.697], [8.646, 7.752, 21.772], [7.277, 4.252, 20.297], [0.589, 4.248, 21.816], [5.322, 2.457, 16.398], [3.439, 2.499, 19.797], [9.496, 3.096, 13.501], [3.393, 7.753, 21.749], [7.536, 4.659, 14.585], [0.978, 0.648, 16.436], [8.785, 7.387, 13.596], [9.941, 5.997, 21.397], [1.21, 0.634, 14.331], [8.646, 4.25, 21.771], [8.696, 9.509, 19.816], [0.368, 1.894, 12.865], [0.593, 0.748, 21.818], [2.023, 7.93, 18.036], [7.281, 0.752, 20.301], [7.526, 0.692, 18.129], [6.166, 2.501, 20.008], [7.276, 7.752, 20.298], [10.109, 4.41, 17.588], [4.268, 7.68, 16.604], [8.01, 6.35, 14.864], [1.848, 3.069, 13.676], [6.934, 2.42, 12.711], [0.408, 4.455, 15.068], [4.9, 5.182, 16.415], [7.496, 9.157, 13.812], [3.735, 7.954, 13.593], [2.38, 9.377, 15.786], [7.897, 3.797, 13.076]]}, "notes_on_the_results": {"known_limit": "Where our DFT code holds a lanthanide's 4f shell in the core, it uses pslibrary's PAW files with an added f projector. That projector was set by agreement with VASP, so a repeat in VASP isn't wholly independent. "}, "run_times": ["melt and quench of 2 cells with the learned potential PET-MAD, 64 runs (154 atoms): 1,965 to 4,939 s each on 4 vCPUs (AMD EPYC, Intel Xeon).", "r²SCAN relaxation in our DFT code, 126 runs (154 atoms): 100 to 594 s each on 16 vCPUs (AMD EPYC, Intel Xeon).", "HSE06 single point in our DFT code, 4 runs (154 atoms): 413 to 609 s each on 16 vCPUs (AMD EPYC)."]}